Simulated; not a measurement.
{"formula": "Fr3(NH3)4F3", "space_group": "I-43d", "property": "relaxed structure and formation energy", "method": {"name": "r²SCAN", "program": "dft", "known_error": "On compounds other than oxides and halides in our tests, it missed measured formation enthalpies by 0.06 eV per atom and volumes by 1.6% on average."}, "notes": ["A learned potential took the relaxation's first steps, and DFT finished it. No distortion of lower symmetry was looked for, except any that an order of spins or orbitals brings, so the crystal may be unstable against one.", "The values with spin–orbit coupling rest on a further run, with no atom moved. All the others leave it out.", "The hull is built from a list of measured and predicted phases of these elements, in the same method. Most of those were relaxed by a learned potential and then loosely by DFT, which in a few left the potential's cell as it was.", "The formation energy leaves out zero-point energy, which matters with so much hydrogen, and in our tests those of compounds rich in N–H bonds lay 0.06 to 0.19 eV per atom below their measured enthalpies.", "Our list of phases has no other structure of this formula, so none was compared.", "Nearly all the compounds of Fr from which the hull is built are copies of like elements' compounds, so a missing competing phase is likelier than usual.", "Francium has no stable isotope, so this crystal is radioactive.", "The gap in r²SCAN is typically 20 to 30% too narrow, by our tests."], "values": {"formation_energy_eV_per_atom": -1.018, "energy_above_hull_meV_per_atom": 0, "band_gap_eV": 5.23, "gap_is_direct": true, "least_direct_gap_eV": 5.23, "density_g_per_cm3": 4.64, "volume_Å3_per_atom": 12.91, "magnetic_order": "none", "formation_energy_with_spin_orbit_eV_per_atom": -1.018, "band_gap_with_spin_orbit_eV": 5.15, "least_direct_gap_with_spin_orbit_eV": 5.15, "dimensions_of_bonding": 3, "is_polar": false, "nearest_neighbours_Å": {"N–H": 1.02, "H–F": 1.96, "Fr–F": 3.2}, "neighbours": {"Fr": "4 F at 3.20 Å and 8 N (4 at 3.49 and 4 at 3.74 Å)", "N": "3 H at 1.02 Å and 6 Fr (3 at 3.49 and 3 at 3.74 Å)", "H": "1 N at 1.02 Å, facing 1 F at 1.96 Å (N–H···F 175°)", "F": "4 H at 1.96 Å (bonded to other atoms) and 4 Fr at 3.20 Å"}, "lowest_mixture_of_other_formulas": [{"formula": "NH3", "space_group": "P2_13", "share_of_atoms": 0.727, "formation_energy_eV_per_atom": -0.34, "structure_is_from": "the Materials Project"}, {"formula": "FrF", "space_group": "Fm-3m", "share_of_atoms": 0.273, "formation_energy_eV_per_atom": -2.761, "structure_is_by_analogy": true}], "energy_above_that_mixture_meV_per_atom": -18}, "structure": {"cell": {"a": 10.436}, "sites": [["Fr", "12a", 0.375, 0, 0.25], ["N", "16c", 0.0945, 0.0945, 0.0945], ["H", "48e", 0.0188, 0.0574, 0.1444], ["F", "12b", 0.875, 0, 0.25]], "relaxed_in": "r²SCAN", "before_relaxation": {"source": "a guess, made by putting other elements into another crystal's structure, with its cell estimated from like compounds, by learned potentials and a fit to DFT's volumes", "space_group": "I-43d", "cell": {"a": 10.508}, "sites": [["Fr", "12a", 0.375, 0, 0.25], ["N", "16c", 0.0945, 0.0945, 0.0945], ["H", "48e", 0.0183, 0.0585, 0.1454], ["F", "12b", 0.875, 0, 0.25]]}}, "notes_on_the_results": {"notes": ["The formation energy is relative to bcc Fr (a calculated form, as the solid has never been made), N₂ molecules, H₂ molecules and F₂ molecules.", "The relaxed crystal is itself among the listed phases, one built by analogy with a form of Cs₃N₄H₁₂F₃.", "No moments survive from a start with parallel spins.", "The band gap is direct, at Γ."]}, "run_times": {"relaxation_and_ground_state": ["The learned potential PET-MAD, first guess at the structure, which DFT may not use (44 atoms): 18 s on 4 vCPUs (AMD EPYC).", "r²SCAN single point, 3 runs (44 atoms): from 34 s (3×3×3 k-mesh) to 1.8 min (3×3×3 k-mesh, spin-polarised) on 4 vCPUs (Intel Xeon), summing to 3.1 min.", "r²SCAN relaxation (44 atoms, 3×3×3 k-mesh, 6 steps): 47 s on 16 vCPUs (Intel Xeon).", "r²SCAN single point with band energies, 2 runs (44 atoms, 3×3×3 k-mesh, bands at 22 k-points): 21 to 40 s each on 16 vCPUs.", "r²SCAN single point with band energies (44 atoms, 3×3×3 k-mesh, bands at 2 k-points): 50 s on 4 vCPUs (Intel Xeon).", "r²SCAN+SOC single point with band energies (44 atoms, 3×3×3 k-mesh, bands at 6 k-points): 2.5 min on 16 vCPUs (Intel Xeon).", "Together these used 85 vCPU-minutes."]}}